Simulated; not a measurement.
{"formula": "Hg3Tl6SeS2", "space_group": "C2/m", "property": "relaxed structure and formation energy", "method": {"name": "r²SCAN+rVV10", "program": "our DFT code"}, "notes": ["A learned potential took the relaxation's first steps, and DFT finished it. No distortion of lower symmetry was looked for, except any that an order of spins or orbitals brings, so the crystal may be unstable against one.", "The values with spin–orbit coupling rest on a further run, with no atom moved. All the others leave it out. In our tests on six compounds, our DFT code and VASP differed by 0.01 eV per atom on average in the coupling's effect on the formation energy.", "The hull is built from a list of measured and predicted phases of these elements, in the same method. Most of those were relaxed by a learned potential and then loosely by DFT, which in a few left the potential's cell as it was.", "Without spin–orbit coupling, which lowers free atoms of Tl, Pb, Bi and Po, the cohesive energy is too high.", "The states at the Fermi level are averaged over about 0.1 eV.", "A label such as Hg1 counts that element's sites, in the structure's order.", "Our list of phases has no other structure of this formula, so none was compared."], "values": {"formation_energy_eV_per_atom": -0.264, "energy_above_hull_meV_per_atom": 52, "cohesive_energy_eV_per_atom": 2.36, "band_gap_eV": 0.0, "states_at_fermi_level_per_eV_per_atom": 0.18, "unenhanced_sommerfeld_coefficient_mJ_per_K2_per_mol_of_atoms": 0.41, "density_g_per_cm3": 9.2, "volume_Å3_per_atom": 29.63, "magnetic_order": "none", "formation_energy_with_spin_orbit_eV_per_atom": -0.206, "band_gap_with_spin_orbit_eV": 0.0, "states_at_fermi_level_with_spin_orbit_per_eV_per_atom": 0.2, "dimensions_of_bonding": 3, "is_polar": false, "nearest_neighbours_Å": {"Tl–S": 2.91, "Tl–Se": 3.0, "Hg–Tl": 3.21}, "neighbours": {"Hg1": "6 Tl (2 at 3.21 and 4 at 3.28 Å) [octahedron, angles 80 to 100°]", "Hg2": "6 Tl (2 at 3.25, 2 at 3.27 and 2 at 3.28 Å) [octahedron, angles 80 to 103°]", "Tl1": "2 S at 2.92 Å, 1 Se at 3.00 Å and 3 Hg (1 at 3.21 and 2 at 3.25 Å)", "Tl2": "2 S at 2.91 and 2.92 Å, 1 Se at 3.03 Å and 3 Hg (1 at 3.27 and 2 at 3.28 Å)", "Se": "6 Tl (2 at 3.00 and 4 at 3.03 Å) [SeTl₆ octahedron, angles 86 to 94°]", "S": "6 Tl (2 at 2.91 and 4 at 2.92 Å) [STl₆ octahedron, angles 84 to 92°]"}, "shortest_distances_of_other_pairs_Å": {"Tl–Tl": 3.92}, "lowest_mixture_of_other_formulas": [{"formula": "Tl2S", "space_group": "P3", "share_of_atoms": 0.5, "formation_energy_eV_per_atom": -0.418, "structure_is_from": "the Materials Project"}, {"formula": "Tl2Se", "space_group": "P3", "share_of_atoms": 0.25, "formation_energy_eV_per_atom": -0.424, "structure_is_by_analogy": true}, {"formula": "Hg", "share_of_atoms": 0.25}], "energy_above_that_mixture_meV_per_atom": 52}, "structure": {"cell": {"a": 7.403, "b": 12.785, "c": 7.897, "beta": 107.92}, "sites": [["Hg", "2a", 0, 0, 0], ["Hg", "4g", 0, 0.3424, 0], ["Tl", "4i", 0.2248, 0, 0.7111], ["Tl", "8j", 0.245, 0.3281, 0.7183], ["Se", "2d", 0, 0.5, 0.5], ["S", "4h", 0, 0.1689, 0.5]], "relaxed_in": "r²SCAN+rVV10", "before_relaxation": {"source": "a calculated one from the Alexandria database", "space_group": "C2/m", "cell": {"a": 7.52, "b": 13.005, "c": 8.662, "beta": 106.7}, "sites": [["Hg", "2a", 0, 0, 0], ["Hg", "4g", 0, 0.3425, 0], ["Tl", "4i", 0.2197, 0, 0.6951], ["Tl", "8j", 0.2382, 0.3279, 0.6986], ["Se", "2d", 0, 0.5, 0.5], ["S", "4h", 0, 0.1679, 0.5]]}}, "notes_on_the_results": {"notes": ["Through its 1 Se and 2 S, each Tl shares edges with 3 Tl, and corners with 9 Tl (Tl–S/Se–Tl 92 to 180°). That count leaves out Hg.", "The formation energy is relative to solid Hg, hcp Tl, trigonal Se and orthorhombic S₈.", "No moments survive from a start with parallel spins."], "on_the_method": {"known_error": "On compounds with a large volume per atom in our tests, it missed measured formation enthalpies by 0.06 eV per atom and volumes by 1.7% on average. Its competing phases and elements may have used any of our builds. Put on one zero, their energies agreed within 0.13 meV per atom in nine of ten, but about one magnetic run in fifty ended in another state."}}, "run_times": {"relaxation_and_ground_state": ["The learned potential PET-MAD, first guess at the structure, which DFT may not use (12 atoms): 12 s on 4 vCPUs (Intel Xeon).", "Our DFT code, r²SCAN+rVV10 single point (12 atoms, 3×3×3 k-mesh, spin-polarised): 21 s on 4 vCPUs (Intel Xeon).", "Our DFT code, r²SCAN+rVV10 single point, 2 runs (12 atoms, 100 k-points, light settings): 5 s and 6 s (spin-polarised) on 16 vCPUs.", "Our DFT code, r²SCAN+rVV10 relaxation, 2 runs (12 atoms): 16 s (294 k-points, 6 steps) and 26 s (5×5×5 k-mesh, 9 steps) on 16 vCPUs.", "Our DFT code, r²SCAN+rVV10 single point with band energies (12 atoms, 135 k-points, bands at 215 k-points): 21 s on 16 vCPUs (Intel Xeon).", "Our DFT code, r²SCAN+rVV10 single point with density of states (12 atoms, 63 k-points, 504-point k-mesh for the density of states): 47 s on 16 vCPUs (Intel Xeon).", "Our DFT code, r²SCAN+rVV10+SOC single point with density of states (12 atoms, 63 k-points, 504-point k-mesh for the density of states): 27 s on 16 vCPUs (AMD EPYC).", "Together these used 42 vCPU-minutes."]}}